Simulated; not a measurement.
{"material": "I4/mmm WSi₂(110) on Im-3m W(111)", "family": "joints between two conductors", "design": {"substrate": "W", "film": "WSi2", "fit": 1}, "method": "One abrupt interface between two stoichiometric slabs in vacuum, at 0 K, with the film strained to the substrate. Indices are on the axes of each space group's standard setting. Each crystal was relaxed beforehand in r²SCAN+rVV10 in VASP. The learned potential PET-MAD ranked its faces and endings, and with D3 chose the arrangement, and but for magnetic metals and some other magnets set the film's thinning and inner displacements and each slab's far face, which DFT holds as they are. r²SCAN+rVV10 in our DFT code (PAW, 480 eV, dipole correction) relaxed up to 6 Å on each side of the interface, and the same atoms of each slab alone, for up to three pairs of endings. The values are those of the pair with the highest work of separation less the cost of its two cuts, which is the potential's less what the bare slabs gain in DFT.", "check_against_measurements": {"summary": "The works were compared with published values for 30 pairs. The 6 pairs of solid elements, whose values rest on estimated surface energies, were 0.27 J/m² off (root mean square), but the 24 of a metal on a carbide, nitride or boride, mostly measured as liquid drops and then raised by 28% (the median by which the solid metals' calculated surface energies exceed their liquids' measured surface tensions), were 1.3 J/m² too high on average, and their differences hardly beat predicting none (1.15 against 1.26 J/m²). The work functions of 41 faces, nearly all of elements, were 0.31 eV off, and 0.11 eV too low on average. Works between other compounds, and the distance, are unchecked. About a fifth of the library was added after this comparison: most of its magnets, ordered alloys and semimetals, every crystal of over 24 atoms, and those with Pr, Nd or a noble gas.", "properties": {"work of separation": {"bar": "missed, with an error in a change of 1.18 J/m², against a bar of 0.45 and 1.44 for predicting no change", "least_change_taken_as_resolved": "1.45 J/m²"}, "contact potential": {"bar": "missed, with an error in a change of 0.41 eV, against a bar of 0.30 and 0.82 for predicting no change", "least_change_taken_as_resolved": "0.45 eV"}}}, "warnings": ["Nothing tests how far the two crystals would react in time, or whether this interface could be grown. Other faces, endings or oxygen contents can give very different values."], "caution": "Some of these results are doubtful; see the notes after them.", "substrate": {"formula": "W", "space_group": "Im-3m", "lattice_lengths_A": [3.159, 3.159, 3.159], "face": "(111)", "cells_in_the_ending": 1, "outer_planes_before_relaxing": "W, W at 0.9 Å, W at 1.8 Å, W at 2.7 Å", "bare_work_function_eV": 4.26}, "film": {"formula": "WSi2", "space_group": "I4/mmm", "lattice_lengths_A": [3.204, 3.204, 7.795], "face": "(110)", "cells_in_the_ending": 1, "outer_planes_before_relaxing": "WSi₂, WSi₂ at 2.3 Å", "on_the_relaxed_bare_face": "each element's outermost atom lies at a depth of 0.0 Å for Si and 0.2 Å for W", "note": "The lattice lengths are the unstrained crystal's, and the bare levels the strained film's.", "bare_work_function_eV": 4.29}, "fit": "1 cell of WSi₂(110) on 1 of W(111), with [1-1-1] along [10-1], in 17.3 Å² and 31 atoms; the film is strained by −0.7% and −1.4% in the plane and +0.4% along its normal", "values": {"work_of_separation_J_per_m2": 4.83, "shortest_distance_across_A": 2.38, "contact_potential_eV": 0.03}, "standard_errors": {}, "definitions": {"work_of_separation_J_per_m2": "The energy to part the interface into two relaxed slabs, with the film still strained.", "shortest_distance_across_A": "The shortest distance between an atom of the substrate and one of the film.", "contact_potential_eV": "The film's work function less the substrate's, on the bare faces that join."}, "search": ["the learned potential PET-MAD, with D3's dispersion, relaxed 32 placings, and has a work of separation of 5.19 J/m² for this one", "WSi₂ ends, before relaxing and in one cell of its face, in WSi₂, WSi₂ at 2.3 Å"], "other_endings": [], "bonding": "shortest distance across 2.38 Å (Si–W, the film's atom first); contacts within 1.17 times their covalent radii and 0.7 Å of both atoms' shortest: Si–W 46.3 per nm² at 2.38–3.07 Å, W–W 5.8 per nm² at 2.78 Å", "structure": {"cell_A": [[4.467, 0.0, 0.0], [-2.234, 3.869, 0.0], [0.0, 0.0, 38.4]], "symbols": "W W W W W W W W W W W W W W Si Si W Si Si W Si Si W Si Si W Si Si W Si Si", "substrate_atoms": 13, "positions_from_the_learned_potential_A": [[-2.23, 3.87, 7.16], [2.24, 1.29, 7.89], [0.0, 2.57, 8.68], [-2.23, 3.87, 9.65], [2.24, 1.29, 10.56], [0.0, 2.58, 11.47], [0.0, 0.0, 12.4], [2.23, 1.29, 13.3], [-0.0, 2.58, 14.21], [4.46, 0.0, 15.12], [2.23, 1.29, 16.02], [-0.01, 2.58, 16.99], [4.45, 0.0, 17.79], [1.02, 0.61, 31.07], [3.28, 1.92, 31.24], [1.0, 3.18, 31.24], [-0.1, 2.55, 28.86], [2.13, 3.84, 28.93], [2.14, 1.26, 28.93], [1.02, 0.61, 26.65], [3.26, 1.91, 26.65], [1.01, 3.19, 26.65], [-0.1, 2.55, 24.41], [2.14, 3.84, 24.39], [2.14, 1.26, 24.4], [1.01, 0.61, 22.21], [3.22, 1.89, 22.02], [0.96, 3.16, 22.12], [-0.02, 2.59, 19.78], [2.18, 3.86, 20.15], [2.18, 1.28, 18.61]], "relaxed_positions_A": [[-2.23, 3.87, 7.16], [2.24, 1.29, 7.89], [0.0, 2.57, 8.68], [-2.23, 3.87, 9.65], [2.24, 1.29, 10.56], [0.0, 2.58, 11.47], [0.0, 0.0, 12.4], [2.23, 1.29, 13.31], [0.0, 2.58, 14.21], [4.46, -0.0, 15.15], [2.24, 1.28, 16.01], [-0.01, 2.57, 17.0], [4.47, -0.01, 17.8], [1.07, 0.59, 31.12], [3.32, 1.9, 31.29], [1.04, 3.16, 31.29], [-0.05, 2.53, 28.91], [2.18, 3.82, 28.98], [2.18, 1.24, 28.98], [1.07, 0.6, 26.7], [3.31, 1.89, 26.7], [1.06, 3.17, 26.7], [-0.06, 2.53, 24.44], [2.18, 3.82, 24.39], [2.19, 1.25, 24.44], [1.06, 0.6, 22.24], [3.28, 1.88, 22.05], [1.03, 3.16, 22.12], [0.01, 2.58, 19.78], [2.21, 3.89, 20.18], [2.23, 1.27, 18.65]], "largest_force_eV_per_A": 0.03}, "notes_on_the_results": {"warnings": ["The joined cell has rearranged, moving an atom of Si in WSi₂ by 1.2 Å, and another search could end elsewhere."]}, "run_times": ["structure search with the learned potential PET-MAD and D3 (31 atoms): 71 s on 16 vCPUs (AMD EPYC).", "r²SCAN+rVV10 relaxation of a slab in our DFT code, 3 runs (13 to 31 atoms): 43 to 62 s each on 16 vCPUs (AMD EPYC, Intel Xeon).", "r²SCAN+rVV10 single point of a slab in our DFT code, 3 runs (13 to 31 atoms): 8 to 33 s each on 16 vCPUs (AMD EPYC)."]}